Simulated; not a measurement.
{"title": "Selective deposition: the packing of a layer of AcOH [acetic acid] on wurtzite CoO(0001) with 5.7 bridging OH per nm² (a model of cobalt's native oxide)", "series": [{"series": "Selective deposition: a layer of AcOH [acetic acid] on each surface", "what_changes": "the surface"}, {"series": "Selective deposition: a layer of each inhibitor on wurtzite CoO(0001) with 5.7 bridging OH per nm² (a model of cobalt's native oxide)", "what_changes": "the inhibitor"}], "layer": "a layer of C₂H₃O₂ from AcOH, held by O–Co bonds, in place of some of the face's OH", "equation": "AcOH + OH* → C₂H₃O₂* + H₂O", "notation": "A star marks what is bound to the surface.", "method": {"slab": "The slab was cut from the bulk crystal, with 3 bilayers, an OH across each pair of top Co, and H on half of its back's O, so that every Co is Co(II) with four bonds. The whole slab was relaxed, and its lowest bilayer then held. An anneal with a learned potential moved half of the OH to other pairs, which r²SCAN+rVV10 found lower. Its moments are opposed, in the lowest collinear order that a search found, and its lattice is kept hexagonal. For this record DFT relaxed all but the 40 held atoms of the slab's 120 (Co₄₈H₁₆O₅₆), in a periodic cell of 12.74 by 12.74 Å at 120° (1.40 nm²) that is 27.5 Å high.", "dft": "Plane-wave PAW DFT, with a cutoff of 540 eV (around which the plane waves fade out), the Γ point alone, Gaussian smearing of 0.01 eV and a dipole correction. Each gas is one molecule in a box, at the same cutoff. Structures were converged on r²SCAN+rVV10's own forces, nearly always to 0.04 eV/Å, and to 0.1 unless a doubt says otherwise, by our optimiser, in which a learned potential only chooses the next point. Each energy is then a single point with a search for lower electronic states, magnetic ones included. That search keeps the slab's magnetic order. The values in HSE06-D3(BJ), optB88-vdW and rev-vdW-DF2 are such single points on r²SCAN+rVV10's structures, and not those methods' own minima or saddles.", "form": "Its form is the product of a first reaction on the clean face: condensation of its O–H with the face's O–H group. Our rule on r²SCAN+rVV10's rates picked it as the likeliest to last, of the forms that were calculated.", "search": "Molecules were added one at a time, from 621 starts in all, which the potential PET-MAD (PET-MAD-S 1.6, learned from r²SCAN without spin), with D3(BJ) added, relaxed and ranked. In that search each took the lowest site that was left, and the earlier ones kept theirs, though DFT may have preferred other sites at each coverage. The best were also annealed from 450 K with a second learned potential. At each listed coverage DFT took a few steps from the best few of each search, and relaxed the lowest. A lower packing may exist."}, "known_errors": ["This method's transition states missed our check against measurements: r²SCAN+rVV10 put 18 of 19, mostly of small molecules on silicon and metals, lower against the gas than experiments do, and was off by 0.38 eV on average (76% of their mean size, or 3.7 decades in a rate at 250 °C), and rev-vdW-DF2 by 0.30 eV (59%). A second check judged r²SCAN+rVV10's mean errors by pass marks that we fixed beforehand. Its measurements are mostly of small molecules, and its desorptions mostly of weakly bound ones, near 200 K. The 55 free-energy barriers to desorption from metals were 22% off, mostly too high, which passes, but is no better than guessing one value for all (rev-vdW-DF2 was 30% off, mostly too low, and misses). Without Au and Ag r²SCAN+rVV10's error is 32%, which would miss. The 31 on bare oxides and graphite were 18% off, which passes (rev-vdW-DF2 was 29% off, and misses). The 20 prefactors of desorption were 1.5 decades off, mostly too high, which only just passes, but is no better than guessing one value for all. The 16 free-energy barriers to a first reaction on metals were 26% off, mostly too low, which misses (rev-vdW-DF2 was 26% off, mostly too low, and misses). The 14 free-energy barriers to a layer's decomposition on metals were 51% off, mostly too high, which misses, and is no better than guessing one value for all (rev-vdW-DF2 was 50% off, and misses). The worst was four times too high, in a perfect layer that left its fragments no free site, and 3 more layers gave no value. The 10 chances that a precursor reacts at a collision were 4.2 decades off, too high in 8, which misses, and is no better than guessing one value for all (rev-vdW-DF2 was 4.0 decades off, too high in 8, and misses). About half of those references are our estimates from the dose that saturates a face, whereas the calculation is for its best site. The 12 chances that H₂ or CH₄ reacts at a collision with a metal were 1.6 decades off, too high in 12, which passes (rev-vdW-DF2 was 1.0 decades off, too high in 10, and passes). The 43 full layers' densities were 27% off, which misses. On metals the outcome was right for 42 of 43 molecules that react on heating, and 18 of 27 that leave whole, which misses. Another 5 of its slowest cases hadn't ended. No rate was checked for a precursor of Mo, Ru or Hf, on a native oxide, or for any precursor on a layer.", "Of 30 random early layers that were searched again, twice as hard and from another seed, 28 (nine on conductors) were compared in r²SCAN+rVV10, as the other two had since been given another form. The full layer's count changed in 10 (36%), by one molecule in seven and by two in three, so its density is rough. At the same coverage the mean energy of adding moved by 0.05 eV on average (4% of its mean size), either way. The first molecule's moved by over 0.1 eV in five, and by 0.69 eV (32%) at most.", "A real native oxide is disordered, has the metal beneath it, and is closer to Co(OH)₂ and rock-salt CoO, whose Co has six bonds. Wurtzite stands in for those because a rock-salt slab had several orbital states within about 0.1 eV, between which repeated runs differed. No Hubbard U is applied to Co.", "Every molecule takes one form, that of the first on the clean face, and counts only if it lies about as close to the face as that. Later reactions, such as further bonds to the face or cross-links, are left out, as are the barriers to adding each molecule. The cell holds a whole number of molecules, so the density comes in steps of 0.71 per nm². A real layer has disorder and gaps that so small a cell can't show.", "Energies are electronic ones, extrapolated to no smearing, with no zero-point, thermal or entropy terms and no spin–orbit coupling. They hold for this slab and coverage, and the slab's size wasn't varied for this case.", "These are calculated steps on ideal slabs, and no forecast of whether or where a film grows, even where the methods agree. A rule that we built on such steps called 22 of 50 published cases of selective deposition rightly (44%), where always saying “no selectivity” gets 25.", "On the cobalt oxide, rev-vdW-DF2 and optB88-vdW nearly close the slab's gap (to 0.1 and 0.2 eV, against 0.9 in r²SCAN+rVV10 and 2.6 in HSE06-D3(BJ)), so their values there deserve less trust. For two layers' loss by heat they put the products 0.4 to 1.1 eV (18 to 36%) below r²SCAN+rVV10's, where HSE06-D3(BJ) put them 0.3 eV above."], "coverages": {"about": "An energy of adding is the equation's, for each molecule that was added since the row before, and is negative where that is favourable. Heights are those of each molecule's top atom above the clean face's four highest heavy atoms. The hidden share and the widest opening (a circle's diameter) are of the molecules' van der Waals spheres, seen from straight above. The spacing is the mean distance to the nearest molecule's foot. Charges are Bader's, for each molecule's largest fragment. All but the energies are r²SCAN+rVV10's.", "in_order": [{"molecules": 0, "per_nm2": 0.0, "protons_on_the_face": {"O–H": 8}, "dipole_e_Å": -0.71, "cell's_moment_muB": 0.0, "levels_from_the_vacuum_eV": {"highest_filled": -4.2, "lowest_empty": -3.26}}, {"molecules": 1, "per_nm2": 0.7, "energy_of_adding_eV": {"r²SCAN+rVV10": -0.93, "rev-vdW-DF2": -0.84, "optB88-vdW": -0.92, "HSE06-D3(BJ)": -0.99}, "bonds_to_the_face": {"O–Co": {"for_each_molecule": 2.0, "mean_Å": 1.98}}, "hydrogen_bonds": {"the face's O–H to its O": {"for_each_molecule": 1.0, "mean_Å": 2.2}}, "heights_Å": [3.0], "spacing_Å": 12.7, "hidden_share": 0.12, "widest_opening_Å": 10.3, "charge_e": -0.74, "protons_on_the_face": {"O–H": 7}, "dipole_e_Å": -0.64, "cell's_moment_muB": 0.0, "levels_from_the_vacuum_eV": {"highest_filled": -4.09, "lowest_empty": -3.15}}, {"molecules": 2, "per_nm2": 1.4, "bonds_to_the_face": {"O–Co": {"for_each_molecule": 2.0, "mean_Å": 1.97}}, "hydrogen_bonds": {"the face's O–H to its O": {"for_each_molecule": 0.5, "mean_Å": 2.06}}, "heights_Å": [3.0, 3.0], "spacing_Å": 3.3, "hidden_share": 0.23, "widest_opening_Å": 8.5, "charge_e": -0.73, "protons_on_the_face": {"O–H": 6}, "dipole_e_Å": -0.61, "cell's_moment_muB": 0.0, "levels_from_the_vacuum_eV": {"highest_filled": -4.04, "lowest_empty": -3.08}}, {"molecules": 3, "per_nm2": 2.1, "bonds_to_the_face": {"O–Co": {"for_each_molecule": 2.0, "mean_Å": 1.97}}, "hydrogen_bonds": {"the face's O–H to its O": {"for_each_molecule": 0.7, "mean_Å": 2.13}}, "heights_Å": [3.0, 3.0, 3.1], "spacing_Å": 4.1, "hidden_share": 0.34, "widest_opening_Å": 6.5, "charge_e": -0.73, "protons_on_the_face": {"O–H": 5}, "dipole_e_Å": -0.56, "cell's_moment_muB": 0.0, "levels_from_the_vacuum_eV": {"highest_filled": -3.99, "lowest_empty": -3.01}}, {"molecules": 4, "per_nm2": 2.8, "bonds_to_the_face": {"O–Co": {"for_each_molecule": 2.0, "mean_Å": 1.96}}, "heights_Å": [3.0, 3.0, 3.0, 3.1], "spacing_Å": 3.4, "hidden_share": 0.44, "widest_opening_Å": 6.3, "charge_e": -0.72, "protons_on_the_face": {"O–H": 4}, "dipole_e_Å": -0.53, "cell's_moment_muB": 0.0, "levels_from_the_vacuum_eV": {"highest_filled": -3.93, "lowest_empty": -2.96}}, {"molecules": 5, "per_nm2": 3.6, "bonds_to_the_face": {"O–Co": {"for_each_molecule": 2.0, "mean_Å": 1.96}}, "hydrogen_bonds": {"the face's O–H to its O": {"for_each_molecule": 0.2, "mean_Å": 2.18}}, "heights_Å": [3.0, 3.0, 3.0, 3.1, 3.1], "spacing_Å": 3.6, "hidden_share": 0.55, "widest_opening_Å": 5.7, "charge_e": -0.72, "protons_on_the_face": {"O–H": 3}, "dipole_e_Å": -0.51, "cell's_moment_muB": 0.0, "levels_from_the_vacuum_eV": {"highest_filled": -3.9, "lowest_empty": -2.93}}, {"molecules": 6, "per_nm2": 4.3, "bonds_to_the_face": {"O–Co": {"for_each_molecule": 2.0, "mean_Å": 1.96}}, "hydrogen_bonds": {"the face's O–H to its O": {"for_each_molecule": 0.2, "mean_Å": 2.07}}, "heights_Å": [3.0, 3.0, 3.0, 3.0, 3.0, 3.1], "spacing_Å": 3.4, "hidden_share": 0.66, "widest_opening_Å": 4.7, "charge_e": -0.72, "protons_on_the_face": {"O–H": 2}, "dipole_e_Å": -0.5, "cell's_moment_muB": 0.0, "levels_from_the_vacuum_eV": {"highest_filled": -3.87, "lowest_empty": -2.9}}, {"molecules": 7, "per_nm2": 5.0, "bonds_to_the_face": {"O–Co": {"for_each_molecule": 2.0, "mean_Å": 1.96}}, "hydrogen_bonds": {"the face's O–H to its O": {"for_each_molecule": 0.1, "mean_Å": 2.11}}, "heights_Å": [3.0, 3.0, 3.0, 3.0, 3.0, 3.1, 3.1], "spacing_Å": 3.5, "hidden_share": 0.75, "widest_opening_Å": 4.0, "charge_e": -0.71, "protons_on_the_face": {"O–H": 1}, "dipole_e_Å": -0.48, "cell's_moment_muB": 0.0, "levels_from_the_vacuum_eV": {"highest_filled": -3.88, "lowest_empty": -2.88}}, {"molecules": 8, "per_nm2": 5.7, "is": "the full layer", "bonds_to_the_face": {"O–Co": {"for_each_molecule": 2.0, "mean_Å": 1.95}}, "heights_Å": [3.0, 3.0, 3.0, 3.0, 3.1, 3.1, 3.1, 3.1], "spacing_Å": 3.3, "hidden_share": 0.84, "widest_opening_Å": 1.4, "charge_e": -0.71, "dipole_e_Å": -0.49, "cell's_moment_muB": 0.0, "levels_from_the_vacuum_eV": {"highest_filled": -3.92, "lowest_empty": -2.89}}]}, "full_layer": {"criterion": "By our own criterion the layer is full once further molecules would each gain over 1.0 eV less than the first, on average. That is, roughly and within bounds of our own, how much more weakly a molecule could bind and still be taken up and stay at 200 °C.", "molecules": 8, "per_nm2": 5.7, "beyond": "The search saw no open site left of the sort that this form needs.", "count_by_each_method_among_the_listed_coverages": {"r²SCAN+rVV10": 8, "rev-vdW-DF2": 8, "optB88-vdW": 8, "HSE06-D3(BJ)": 8}}, "values": [{"quantity": "the energy of adding the first molecule", "eV": {"r²SCAN+rVV10": -0.93, "rev-vdW-DF2": -0.84, "optB88-vdW": -0.92, "HSE06-D3(BJ)": -0.99}, "agreement": "The slab's 4 methods with dispersion agree on the sign, and span 0.15 eV, or 16% of r²SCAN+rVV10's value."}, {"quantity": "the mean energy of adding a molecule, up to the full layer", "eV": {"r²SCAN+rVV10": -0.97, "rev-vdW-DF2": -0.91, "optB88-vdW": -1.01, "HSE06-D3(BJ)": -0.99}, "agreement": "The slab's 4 methods with dispersion agree on the sign, and span 0.10 eV, or 10% of r²SCAN+rVV10's value."}], "structure": {"about": "The full layer as r²SCAN+rVV10 relaxed it, in Å, without the hydrogens on carbon. The vacuum lies along +z.", "cell_in_the_plane": [[12.74, 0.0], [-6.37, 11.03]], "molecules": ["C -3.78 11.39 16.84; C -3.85 11.43 15.34; O -4.44 10.48 14.77; O -3.32 12.43 14.77", "C -2.89 5.58 16.81; C -2.70 5.76 15.33; O -3.17 6.80 14.79; O -2.05 4.85 14.74", "C 0.31 3.49 16.82; C 0.52 3.35 15.34; O 1.16 4.27 14.77; O 0.08 2.29 14.80", "C -1.07 8.64 16.84; C -0.93 8.67 15.34; O -0.33 7.71 14.79; O -1.46 9.66 14.76", "C 2.58 8.80 16.84; C 2.46 8.73 15.35; O 2.92 7.70 14.78; O 1.93 9.73 14.77", "C 7.88 1.52 16.85; C 7.89 1.69 15.36; O 9.02 1.83 14.80; O 6.77 1.64 14.77", "C 6.21 4.93 16.84; C 6.24 4.73 15.35; O 7.38 4.67 14.80; O 5.13 4.67 14.75", "C -0.23 -2.03 16.79; C -0.54 -2.16 15.33; O -1.19 -1.22 14.78; O -0.14 -3.21 14.76"], "atoms_of_the_face_that_they_are_bonded_to": "Co -0.04 1.89 12.89; Co -1.70 4.63 12.83; Co -3.22 7.27 12.89; Co -4.71 10.17 12.86; Co 3.13 1.80 12.87; Co 1.48 4.54 12.87; Co -0.05 7.39 12.88; Co -1.57 10.03 12.84; Co 6.40 1.72 12.86; Co 4.78 4.55 12.85; Co 3.16 7.35 12.87; Co 1.69 10.01 12.85; Co 9.45 1.83 12.90; Co 7.80 4.56 12.88; Co 6.29 7.41 12.85; Co 4.85 10.08 12.87"}, "run_times": ["search for a layer's packing with the learned potential PET-MAD and D3(BJ), 9 runs (127 to 183 atoms): 5 to 426 s each on 32 vCPUs (AMD EPYC, Intel Xeon).", "r²SCAN+rVV10 relaxation, with the learned potential PET-MAD, given Zn for Co, choosing the steps, 3 runs (120 to 155 atoms): 350 to 593 s each on 16 vCPUs (AMD EPYC).", "r²SCAN+rVV10 single point, with a search for lower electronic states, 11 runs (120 to 160 atoms): 159 to 439 s each on 16 vCPUs (AMD EPYC).", "anneals by molecular dynamics, and relaxations with a learned potential, and not DFT, 8 runs (125 to 160 atoms): 117 to 153 s each on one shared H100.", "r²SCAN+rVV10 start of a relaxation, with the learned potential PET-MAD, given Zn for Co, choosing the steps, 40 runs (125 to 160 atoms): 247 to 1,483 s each on 16 vCPUs (AMD EPYC, Intel Xeon).", "r²SCAN+rVV10 relaxation of a molecule in the DFT code, with the learned potential PET-MAD choosing the steps, 2 runs (3 to 8 atoms): 15 to 28 s each on 8 vCPUs (AMD EPYC).", "r²SCAN+rVV10 single point of a molecule in the DFT code, with a search for lower electronic states, 2 runs (3 to 8 atoms): 16 to 28 s each on 8 vCPUs (AMD EPYC).", "search for a layer's weakest molecule with the learned potential PET-MAD and D3(BJ) (176 atoms): 147 s on 16 vCPUs (Intel Xeon).", "rev-vdW-DF2 single point, with a search for lower electronic states, 9 runs (120 to 160 atoms): 136 to 572 s each on 16 vCPUs (AMD EPYC, Intel Xeon).", "optB88-vdW single point, with a search for lower electronic states, 9 runs (120 to 160 atoms): 109 to 741 s each on 16 vCPUs (AMD EPYC, Intel Xeon).", "HSE06-D3(BJ) single point, with a search for lower electronic states (120 atoms): 35 s on one H200.", "HSE06-D3(BJ) single point, with a search for lower electronic states, 8 runs (125 to 160 atoms): 34 to 46 s each on one H100.", "rev-vdW-DF2 single point of a molecule in the DFT code, with a search for lower electronic states, 2 runs (3 to 8 atoms): 15 s each on 8 vCPUs (AMD EPYC).", "optB88-vdW single point of a molecule in the DFT code, with a search for lower electronic states, 2 runs (3 to 8 atoms): 15 to 16 s each on 8 vCPUs (AMD EPYC).", "HSE06-D3(BJ) single point of a molecule in the DFT code, with a search for lower electronic states, 2 runs (3 to 8 atoms): 16 to 19 s each on 8 vCPUs (AMD EPYC)."]}